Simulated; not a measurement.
{"formula": "Nb2SnC", "space_group": "P6_3/mmc", "property": "the elastic constants, and the bulk, shear and Young's moduli, in a hybrid", "method": {"name": "small strains in a hybrid, starting from the crystal as relaxed in B3LYP", "program": "dft", "run_in": "B3LYP", "as_run": ["The DFT code strained the relaxed crystal in B3LYP. Its stresses are corrected for a coarse k-mesh by runs of r²SCAN. r²SCAN has next to no gap there, so a second coarse mesh checks that correction. With unscreened exchange a metal's shear constants may be further off."], "in_general": "The crystal is strained slightly along each independent direction, in the hybrid that relaxed it and its own magnetic order. Each cell's atoms are relaxed on a coarse k-mesh, and r²SCAN's change of stress on a fine one corrects for that, except in a magnetic or correlated insulator, or where a strain nearly closes r²SCAN's gap. The moduli are Hill's means at 0 K. The DFT code relaxes the crystal and each strained cell's atoms, and gives the stresses. Our own scripts combine them and fit the constants.", "caveats": ["Those differ slightly, which adds to the error of any difference between the runs, and can by itself fail a check."]}, "caution": "Some of these results are doubtful; see the notes after them.", "structure": {"cell": {"a": 3.299, "c": 13.796}, "sites": [["Nb", "4f", "1/3", "2/3", 0.5819], ["Sn", "2c", "1/3", "2/3", 0.25], ["C", "2a", 0, 0, 0]], "relaxed_in": "B3LYP", "starting_structure": "a calculated one from the Materials Project"}, "values": {"bulk_modulus_in_GPa": 163, "shear_modulus_in_GPa": 83, "Young's_modulus_in_GPa": 214}, "notes_on_the_results": {"notes": ["The DFT code strained the relaxed crystal in B3LYP. Its stresses are corrected for a coarse k-mesh by runs of r²SCAN. r²SCAN has next to no gap there, so a second coarse mesh checks that correction. With unscreened exchange a metal's shear constants may be further off.", "Elastic constants in GPa (atoms relaxed under strains of about 2%, x along a and y in the plane of a and b): C₁₁ = 257, C₁₂ = 101, C₁₃ = 125, C₃₃ = 250, C₄₄ = 106.", "A polycrystal, by Hill's mean: bulk modulus 163 GPa, shear modulus 83.4 GPa, Young's modulus 214 GPa, Poisson's ratio 0.28.", "With 243 k-points on the coarse mesh in place of 128, the bulk and shear moduli are 162 and 78.1 GPa, and single strains' stiffnesses move by up to 17%.", "Held at B3LYP's lattice and not its own, and with its atoms relaxed, r²SCAN gives a bulk modulus of 153 GPa and a shear modulus of 77.1 GPa."], "on_the_method": {"caveats": ["With 243 k-points on the coarse mesh in place of 128, the bulk and shear moduli are 162 and 78.1 GPa, and single strains' stiffnesses move by up to 17%."]}}, "run_times": {"this_calculation": ["r²SCAN relaxation in a fixed cell for the elastic constants, 5 runs (8 atoms, 2,205 k-points): from 17 s (3 steps) to 2.8 min (6 steps) on 16 vCPUs, summing to 6.0 min.", "B3LYP relaxation in a fixed cell for the elastic constants, 4 runs (8 atoms, 128 k-points): from 35 s (1 step) to 3.8 min (5 steps) on 16 vCPUs, summing to 7.7 min.", "r²SCAN single point for the elastic constants, 8 runs (8 atoms): from 5 s (128 k-points) to 8 s (243 k-points) on 4 vCPUs, summing to 48 s.", "r²SCAN single point for the elastic constants, 2 runs (8 atoms, 2,205 k-points): 11 to 14 s each on 4 vCPUs.", "r²SCAN single point for the elastic constants, 2 runs (8 atoms, 2,205 k-points): 14 to 26 s each on 16 vCPUs.", "B3LYP single point for the elastic constants, 4 runs (8 atoms, 243 k-points): 32 s to 1.7 min each on 16 vCPUs (AMD EPYC), summing to 4.0 min.", "Together these used 5.0 vCPU-hours."]}}